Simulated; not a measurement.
{"material": "amorphous Si₀.₉Zn₀.₁O₁.₉ on GaN", "family": "amorphous insulators on GaN and silicon carbide", "design": {"channel": "GaN", "host": "Si", "guest": "Zn", "share": 0.1, "nitrogen": 0}, "what": "one periodic stack of amorphous Si₀.₉Zn₀.₁O₁.₉ and GaN(0001), with two interfaces", "formula": "Ga120Zn4H18N120O89Si38", "method": "Quenched from the melt with the learned potential PET-MAD, and partly relaxed in r²SCAN with the channel's inner planes held. The barriers use this stack's line-up, HSE06 edges for the channel, and dielectric-dependent PBE0 edges for the vibrating glass. The channel is two mirrored halves, whose backs are capped with hydrogen and face each other across a gap.", "check_against_measurements": {"summary": "Barriers for holes were compared with 18 photoemission values from three groups, mostly of simple oxides on GaN. A change of insulator within one group's values was 0.63 eV off, against 1.03 eV for predicting no change, but among the metal oxides alone it was hardly better than predicting no change. Barriers for electrons failed the same check (1.6 eV off, no better than no change), and oxynitrides, the interface's own dipole and the other properties are unchecked.", "properties": {"barrier for holes": {"bar": "missed, with an error in a change of 0.63 eV, where 0.5 was allowed and predicting no change gives 1.03", "least_change_taken_as_resolved": "0.65 eV"}}, "failed": {"barrier for electrons": "an error in a change of 1.63 eV, against a bar of 0.50 and 1.60 for predicting no change"}}, "known_limit": "Against 12 measured cases on GaN and SiC, ten of this method's conduction edges were within about 0.8 eV, as often high as low. MgO's was about 3 eV too low, and that of an oxide of Al and Ti 1.5 eV too high. So a change in the barrier for electrons between insulators was no better than predicting none.", "caveats": ["By our own rule, a cell is partly crystallised if its cations' strongest Bragg peak is over half a perfect crystal's. Glassy ones have 0.15 to 0.4 of it, and some lie between.", "The hybrid's gaps of these glasses can miss those of real films by about 2 eV either way. Silica's is 9.9 eV against a measured 8.9 (Afanas'ev and Stesmans, 2000), and MgO's barriers on GaN are 2.3 eV for holes and 0.1 for electrons, against a measured 1.2 and 2.8 (Supardan and colleagues, 2019)."], "against_photoemission": "This very pair wasn't compared. In the check's SiO₂ on GaN, the barrier for holes is within 0.1 eV of the median of 2 series of measurements (whose values span 1.2 eV). This design may miss by another amount.", "quench_ps": 13.8, "partly_crystallised": false, "strongest_bragg_peak_of_the_cations": 0.242, "barriers_ev": {"electrons": 2.92, "holes": 2.828}, "r2scan_gap_at_one_k_point_ev": 2.328, "largest_force_left_ev_angstrom": 0.106, "structure_from_learned_potential": {"lattice_angstrom": [[9.567, 5.524, 0.0], [-9.567, 5.524, 0.0], [0.0, 0.0, 47.239]], "sites_fractional": [["Ga", 0.0026, 0.5046, 0.5934], ["Ga", 0.1657, 0.8314, 0.5946], ["Ga", 0.9994, 0.9975, 0.5979], ["Ga", 0.1669, 0.3358, 0.5945], ["Ga", 0.332, 0.6664, 0.5922], ["Ga", 0.3374, 0.1662, 0.5963], ["Ga", 0.5013, 0.503, 0.5926], ["Ga", 0.6682, 0.8441, 0.5931], ["Ga", 0.4972, 0.0068, 0.5925], ["Ga", 0.6769, 0.3354, 0.5933], ["Ga", 0.8292, 0.6634, 0.5932], ["Ga", 0.8376, 0.1682, 0.5913], ["N", 0.1665, 0.6681, 0.5786], ["N", 0.327, 0.0006, 0.58], ["N", 0.1675, 0.1652, 0.5829], ["N", 0.3338, 0.4996, 0.5793], ["N", 0.4992, 0.8389, 0.5808], ["N", 0.5043, 0.3337, 0.5822], ["N", 0.6636, 0.6732, 0.5804], ["N", 0.8392, 0.9994, 0.5795], ["N", 0.67, 0.1665, 0.5786], ["N", 0.8366, 0.5012, 0.5791], ["N", 0.9981, 0.8322, 0.5818], ["N", 0.004, 0.3383, 0.5805], ["Ga", 0.1662, 0.667, 0.5385], ["Ga", 0.3316, 1.0, 0.539], ["Ga", 0.1662, 0.1655, 0.5405], ["Ga", 0.3329, 0.4997, 0.5386], ["Ga", 0.5, 0.8342, 0.539], ["Ga", 0.5002, 0.3326, 0.5396], ["Ga", 0.6664, 0.6678, 0.539], ["Ga", 0.8349, 0.9993, 0.5388], ["Ga", 0.6672, 0.1666, 0.5383], ["Ga", 0.8342, 0.5001, 0.5386], ["Ga", 0.0001, 0.8338, 0.54], ["Ga", 0.0013, 0.3348, 0.539], ["N", 0.0, 0.5, 0.5254], ["N", 0.1667, 0.8333, 0.5254], ["N", 0.0, 0.0, 0.5254], ["N", 0.1667, 0.3333, 0.5254], ["N", 0.3333, 0.6667, 0.5254], ["N", 0.3333, 0.1667, 0.5254], ["N", 0.5, 0.5, 0.5254], ["N", 0.6667, 0.8333, 0.5254], ["N", 0.5, 0.0, 0.5254], ["N", 0.6667, 0.3333, 0.5254], ["N", 0.8333, 0.6667, 0.5254], ["N", 0.8333, 0.1667, 0.5254], ["Ga", 0.0, 0.5, 0.484], ["Ga", 0.1667, 0.8333, 0.484], ["Ga", 0.0, 0.0, 0.484], ["Ga", 0.1667, 0.3333, 0.484], ["Ga", 0.3333, 0.6667, 0.484], ["Ga", 0.3333, 0.1667, 0.484], ["Ga", 0.5, 0.5, 0.484], ["Ga", 0.6667, 0.8333, 0.484], ["Ga", 0.5, 0.0, 0.484], ["Ga", 0.6667, 0.3333, 0.484], ["Ga", 0.8333, 0.6667, 0.484], ["Ga", 0.8333, 0.1667, 0.484], ["N", 0.1667, 0.6667, 0.4704], ["N", 0.3333, 1.0, 0.4704], ["N", 0.1667, 0.1667, 0.4704], ["N", 0.3333, 0.5, 0.4704], ["N", 0.5, 0.8333, 0.4704], ["N", 0.5, 0.3333, 0.4704], ["N", 0.6667, 0.6667, 0.4704], ["N", 0.8333, 1.0, 0.4704], ["N", 0.6667, 0.1667, 0.4704], ["N", 0.8333, 0.5, 0.4704], ["N", 0.0, 0.8333, 0.4704], ["N", 1.0, 0.3333, 0.4704], ["Ga", 0.1667, 0.6667, 0.429], ["Ga", 0.3333, 1.0, 0.429], ["Ga", 0.1667, 0.1667, 0.429], ["Ga", 0.3333, 0.5, 0.429], ["Ga", 0.5, 0.8333, 0.429], ["Ga", 0.5, 0.3333, 0.429], ["Ga", 0.6667, 0.6667, 0.429], ["Ga", 0.8333, 1.0, 0.429], ["Ga", 0.6667, 0.1667, 0.429], ["Ga", 0.8333, 0.5, 0.429], ["Ga", 0.0, 0.8333, 0.429], ["Ga", 1.0, 0.3333, 0.429], ["N", 0.0, 0.5, 0.4155], ["N", 0.1667, 0.8333, 0.4155], ["N", 0.0, 0.0, 0.4155], ["N", 0.1667, 0.3333, 0.4155], ["N", 0.3333, 0.6667, 0.4155], ["N", 0.3333, 0.1667, 0.4155], ["N", 0.5, 0.5, 0.4155], ["N", 0.6667, 0.8333, 0.4155], ["N", 0.5, 0.0, 0.4155], ["N", 0.6667, 0.3333, 0.4155], ["N", 0.8333, 0.6667, 0.4155], ["N", 0.8333, 0.1667, 0.4155], ["Ga", 0.0, 0.5, 0.374], ["Ga", 0.1667, 0.8333, 0.374], ["Ga", 0.0, 0.0, 0.374], ["Ga", 0.1667, 0.3333, 0.374], ["Ga", 0.3333, 0.6667, 0.374], ["Ga", 0.3333, 0.1667, 0.374], ["Ga", 0.5, 0.5, 0.374], ["Ga", 0.6667, 0.8333, 0.374], ["Ga", 0.5, 0.0, 0.374], ["Ga", 0.6667, 0.3333, 0.374], ["Ga", 0.8333, 0.6667, 0.374], ["Ga", 0.8333, 0.1667, 0.374], ["N", 0.1667, 0.6667, 0.3605], ["N", 0.3333, 1.0, 0.3605], ["N", 0.1667, 0.1667, 0.3605], ["N", 0.3333, 0.5, 0.3605], ["N", 0.5, 0.8333, 0.3605], ["N", 0.5, 0.3333, 0.3605], ["N", 0.6667, 0.6667, 0.3605], ["N", 0.8333, 1.0, 0.3605], ["N", 0.6667, 0.1667, 0.3605], ["N", 0.8333, 0.5, 0.3605], ["N", 0.0, 0.8333, 0.3605], ["N", 1.0, 0.3333, 0.3605], ["H", 0.3333, 1.0, 0.3389], ["H", 0.1667, 0.1667, 0.3389], ["H", 0.3333, 0.5, 0.3389], ["H", 0.5, 0.8333, 0.3389], ["H", 0.6667, 0.6667, 0.3389], ["H", 0.6667, 0.1667, 0.3389], ["H", 0.8333, 0.5, 0.3389], ["H", 0.0, 0.8333, 0.3389], ["H", 1.0, 0.3333, 0.3389], ["Ga", 0.9946, 0.4969, 0.9981], ["Ga", 0.189, 0.8422, 0.0], ["Ga", 0.0005, 0.0055, 0.9986], ["Ga", 0.1602, 0.3362, 0.9983], ["Ga", 0.3303, 0.6649, 0.999], ["Ga", 0.3382, 0.1747, 0.0012], ["Ga", 0.4994, 0.5001, 0.001], ["Ga", 0.6659, 0.8302, 0.001], ["Ga", 0.5005, 0.0004, 0.9975], ["Ga", 0.6651, 0.3354, 0.0026], ["Ga", 0.8368, 0.6695, 0.0051], ["Ga", 0.8111, 0.1534, 0.0003], ["N", 0.1662, 0.6659, 0.0127], ["N", 0.3385, 0.0099, 0.015], ["N", 0.1664, 0.1722, 0.0125], ["N", 0.331, 0.5019, 0.0131], ["N", 0.496, 0.8304, 0.0126], ["N", 0.503, 0.3392, 0.0158], ["N", 0.669, 0.6662, 0.0143], ["N", 0.8325, 0.9982, 0.0139], ["N", 0.6572, 0.1668, 0.0156], ["N", 0.8372, 0.505, 0.0145], ["N", 0.0099, 0.8378, 0.0103], ["N", 0.9856, 0.325, 0.0122], ["Ga", 0.1667, 0.6662, 0.0545], ["Ga", 0.3353, 0.0021, 0.0553], ["Ga", 0.1671, 0.1682, 0.0542], ["Ga", 0.3326, 0.5003, 0.0546], ["Ga", 0.4987, 0.8334, 0.0543], ["Ga", 0.5004, 0.3337, 0.0559], ["Ga", 0.6657, 0.6663, 0.0557], ["Ga", 0.8336, 0.0004, 0.0549], ["Ga", 0.665, 0.1658, 0.0556], ["Ga", 0.8343, 0.4996, 0.0557], ["Ga", 0.0031, 0.8357, 0.0546], ["Ga", 0.9976, 0.3317, 0.0539], ["N", 0.0, 0.5, 0.0685], ["N", 0.1667, 0.8333, 0.0685], ["N", 0.0, 0.0, 0.0685], ["N", 0.1667, 0.3333, 0.0685], ["N", 0.3333, 0.6667, 0.0685], ["N", 0.3333, 0.1667, 0.0685], ["N", 0.5, 0.5, 0.0685], ["N", 0.6667, 0.8333, 0.0685], ["N", 0.5, 0.0, 0.0685], ["N", 0.6667, 0.3333, 0.0685], ["N", 0.8333, 0.6667, 0.0685], ["N", 0.8333, 0.1667, 0.0685], ["Ga", 0.0, 0.5, 0.11], ["Ga", 0.1667, 0.8333, 0.11], ["Ga", 0.0, 0.0, 0.11], ["Ga", 0.1667, 0.3333, 0.11], ["Ga", 0.3333, 0.6667, 0.11], ["Ga", 0.3333, 0.1667, 0.11], ["Ga", 0.5, 0.5, 0.11], ["Ga", 0.6667, 0.8333, 0.11], ["Ga", 0.5, 0.0, 0.11], ["Ga", 0.6667, 0.3333, 0.11], ["Ga", 0.8333, 0.6667, 0.11], ["Ga", 0.8333, 0.1667, 0.11], ["N", 0.1667, 0.6667, 0.1235], ["N", 0.3333, 1.0, 0.1235], ["N", 0.1667, 0.1667, 0.1235], ["N", 0.3333, 0.5, 0.1235], ["N", 0.5, 0.8333, 0.1235], ["N", 0.5, 0.3333, 0.1235], ["N", 0.6667, 0.6667, 0.1235], ["N", 0.8333, 1.0, 0.1235], ["N", 0.6667, 0.1667, 0.1235], ["N", 0.8333, 0.5, 0.1235], ["N", 0.0, 0.8333, 0.1235], ["N", 1.0, 0.3333, 0.1235], ["Ga", 0.1667, 0.6667, 0.1649], ["Ga", 0.3333, 1.0, 0.1649], ["Ga", 0.1667, 0.1667, 0.1649], ["Ga", 0.3333, 0.5, 0.1649], ["Ga", 0.5, 0.8333, 0.1649], ["Ga", 0.5, 0.3333, 0.1649], ["Ga", 0.6667, 0.6667, 0.1649], ["Ga", 0.8333, 1.0, 0.1649], ["Ga", 0.6667, 0.1667, 0.1649], ["Ga", 0.8333, 0.5, 0.1649], ["Ga", 0.0, 0.8333, 0.1649], ["Ga", 1.0, 0.3333, 0.1649], ["N", 0.0, 0.5, 0.1785], ["N", 0.1667, 0.8333, 0.1785], ["N", 0.0, 0.0, 0.1785], ["N", 0.1667, 0.3333, 0.1785], ["N", 0.3333, 0.6667, 0.1785], ["N", 0.3333, 0.1667, 0.1785], ["N", 0.5, 0.5, 0.1785], ["N", 0.6667, 0.8333, 0.1785], ["N", 0.5, 0.0, 0.1785], ["N", 0.6667, 0.3333, 0.1785], ["N", 0.8333, 0.6667, 0.1785], ["N", 0.8333, 0.1667, 0.1785], ["Ga", 0.0, 0.5, 0.2199], ["Ga", 0.1667, 0.8333, 0.2199], ["Ga", 0.0, 0.0, 0.2199], ["Ga", 0.1667, 0.3333, 0.2199], ["Ga", 0.3333, 0.6667, 0.2199], ["Ga", 0.3333, 0.1667, 0.2199], ["Ga", 0.5, 0.5, 0.2199], ["Ga", 0.6667, 0.8333, 0.2199], ["Ga", 0.5, 0.0, 0.2199], ["Ga", 0.6667, 0.3333, 0.2199], ["Ga", 0.8333, 0.6667, 0.2199], ["Ga", 0.8333, 0.1667, 0.2199], ["N", 0.1667, 0.6667, 0.2335], ["N", 0.3333, 1.0, 0.2335], ["N", 0.1667, 0.1667, 0.2335], ["N", 0.3333, 0.5, 0.2335], ["N", 0.5, 0.8333, 0.2335], ["N", 0.5, 0.3333, 0.2335], ["N", 0.6667, 0.6667, 0.2335], ["N", 0.8333, 1.0, 0.2335], ["N", 0.6667, 0.1667, 0.2335], ["N", 0.8333, 0.5, 0.2335], ["N", 0.0, 0.8333, 0.2335], ["N", 1.0, 0.3333, 0.2335], ["H", 0.3333, 1.0, 0.2551], ["H", 0.1667, 0.1667, 0.2551], ["H", 0.3333, 0.5, 0.2551], ["H", 0.5, 0.8333, 0.2551], ["H", 0.6667, 0.6667, 0.2551], ["H", 0.6667, 0.1667, 0.2551], ["H", 0.8333, 0.5, 0.2551], ["H", 0.0, 0.8333, 0.2551], ["H", 1.0, 0.3333, 0.2551], ["O", 0.683, 0.3174, 0.867], ["O", 0.2039, 0.4779, 0.7768], ["O", 0.7086, 0.3355, 0.7596], ["O", 0.8168, 0.77, 0.6715], ["O", 0.4793, 0.288, 0.735], ["O", 0.8524, 0.0157, 0.6752], ["Si", 0.2611, 0.6779, 0.7062], ["O", 0.5825, 0.1225, 0.7255], ["O", 0.5696, 0.0909, 0.8332], ["O", 0.5665, 0.3571, 0.9252], ["Si", 0.2259, 0.7304, 0.8042], ["O", 0.7548, 0.7237, 0.8464], ["O", 0.1859, 0.6538, 0.6762], ["O", 0.7606, 0.5993, 0.6282], ["O", 0.0076, 0.836, 0.825], ["O", 0.0214, 0.5248, 0.9602], ["O", 0.5998, 0.6124, 0.7006], ["Zn", 0.1032, 0.4234, 0.8738], ["O", 0.6747, 0.0509, 0.9699], ["Si", 0.9677, 0.1708, 0.751], ["O", 0.2232, 0.0801, 0.8153], ["O", 0.7843, 0.5935, 0.9403], ["O", 0.474, 0.5028, 0.6328], ["O", 0.6749, 0.8676, 0.6337], ["Si", 0.8148, 0.4468, 0.8824], ["O", 0.3333, 0.6822, 0.8155], ["O", 0.5941, 0.7249, 0.7501], ["Si", 0.2985, 0.9782, 0.8935], ["O", 0.8416, 0.1946, 0.7395], ["Si", 0.932, 0.2395, 0.8141], ["O", 0.1827, 0.8137, 0.6327], ["Si", 0.3694, 0.2267, 0.816], ["O", 0.5779, 0.8824, 0.8071], ["O", 0.5283, 0.6284, 0.8032], ["Si", 0.2235, 0.8664, 0.7473], ["O", 0.5181, 0.4935, 0.8647], ["O", 0.7984, 0.5378, 0.6899], ["O", 0.3126, 0.3263, 0.9252], ["O", 0.6534, 0.0992, 0.7795], ["O", 0.0511, 0.1215, 0.9091], ["Si", 0.94, 0.9366, 0.6683], ["O", 0.3378, 0.8929, 0.9689], ["O", 0.3455, 0.0995, 0.6968], ["O", 0.3402, 0.2134, 0.6377], ["O", 0.2896, 0.6552, 0.9519], ["O", 0.5366, 0.7391, 0.8545], ["Si", 0.7665, 0.6567, 0.6984], ["O", 0.9424, 0.4771, 0.8601], ["Si", 0.1703, 0.9344, 0.8325], ["Si", 0.5732, 0.3552, 0.7632], ["Si", 0.6151, 0.1833, 0.6478], ["O", 0.3817, 0.2003, 0.9641], ["O", 0.8608, 0.1441, 0.6282], ["Si", 0.4985, 0.635, 0.7227], ["O", 0.1552, 0.3821, 0.9618], ["O", 0.338, 0.353, 0.823], ["Si", 0.6504, 0.0467, 0.8112], ["O", 0.2552, 0.8113, 0.7184], ["Si", 0.939, 0.9939, 0.9288], ["O", 0.8284, 0.5633, 0.8199], ["Si", 0.1765, 0.6704, 0.6428], ["Si", 0.6357, 0.6602, 0.7768], ["Si", 0.4959, 0.7334, 0.8215], ["Si", 0.398, 0.2175, 0.6723], ["Zn", 0.2218, 0.4498, 0.8143], ["O", 0.6235, 0.5165, 0.7662], ["O", 0.9209, 0.8455, 0.9171], ["Si", 0.3342, 0.3667, 0.6455], ["O", 0.7229, 0.3476, 0.9665], ["Si", 0.1361, 0.4965, 0.9443], ["O", 0.2556, 0.2585, 0.8738], ["Si", 0.6191, 0.6624, 0.8668], ["Si", 0.5451, 0.1744, 0.8583], ["Si", 0.218, 0.1945, 0.9055], ["Zn", 0.6534, 0.6768, 0.6451], ["Si", 0.979, 0.9074, 0.7284], ["O", 0.1131, 0.2826, 0.7366], ["O", 0.4951, 0.4822, 0.9633], ["O", 0.7338, 0.3205, 0.6305], ["O", 0.3472, 0.0259, 0.7511], ["Zn", 0.8382, 0.5098, 0.6521], ["O", 0.4905, 0.0834, 0.6267], ["O", 0.4736, 0.2675, 0.7897], ["O", 0.2731, 0.8444, 0.913], ["O", 0.2626, 0.0782, 0.9118], ["O", 0.5589, 0.2588, 0.6695], ["O", 0.2224, 0.7627, 0.7714], ["Si", 0.6616, 0.9339, 0.9462], ["O", 0.0841, 0.878, 0.7469], ["O", 0.2868, 0.5014, 0.8566], ["O", 0.1713, 0.5398, 0.7249], ["O", 0.8714, 0.3485, 0.8092], ["O", 0.2649, 0.8719, 0.8207], ["O", 0.6589, 0.8059, 0.963], ["O", 0.9934, 0.018, 0.9608], ["O", 0.1941, 0.9384, 0.8663], ["O", 0.5126, 0.8841, 0.9306], ["O", 0.4621, 0.0652, 0.8836], ["O", 0.3028, 0.654, 0.6298], ["Si", 0.3509, 0.8181, 0.9397], ["O", 0.0548, 0.3132, 0.8367], ["Si", 0.7244, 0.4217, 0.9378], ["O", 0.0801, 0.6033, 0.8147], ["Si", 0.9261, 0.4953, 0.8252], ["O", 0.3741, 0.489, 0.735], ["O", 0.3603, 0.3415, 0.6786], ["O", 0.8168, 0.395, 0.9141], ["O", 0.1925, 0.346, 0.6334], ["O", 0.018, 0.5418, 0.6327], ["Si", 0.3534, 0.4023, 0.8571], ["Si", 0.4388, 0.1306, 0.7259], ["Si", 0.7601, 0.0267, 0.65], ["O", 0.6669, 0.6956, 0.8996], ["O", 0.8418, 0.7529, 0.7259], ["O", 0.004, 0.9695, 0.637], ["O", 0.9425, 0.0161, 0.7439], ["O", 0.8011, 0.0967, 0.8255], ["O", 0.8268, 0.5987, 0.8864], ["O", 0.0374, 0.9615, 0.6961], ["Si", 0.4377, 0.3407, 0.9454], ["O", 0.4244, 0.7111, 0.7061], ["O", 0.1166, 0.4745, 0.9113], ["Si", 0.7006, 0.1887, 0.7505], ["O", 0.4443, 0.224, 0.8448], ["Si", 0.2153, 0.4468, 0.7447], ["O", 0.7908, 0.7511, 0.7908], ["Si", 0.8006, 0.6859, 0.9118], ["Si", 0.8462, 0.72, 0.8204], ["O", 0.7942, 0.9986, 0.925], ["O", 0.9788, 0.1969, 0.785], ["O", 0.6623, 0.0834, 0.6636]]}, "structure_after_r2scan": {"lattice_angstrom": [[9.567, 5.524, 0.0], [-9.567, 5.524, 0.0], [0.0, 0.0, 47.239]], "sites_fractional": [["Ga", 0.0024, 0.5027, 0.5933], ["Ga", 0.1659, 0.8296, 0.5946], ["Ga", 0.9997, 0.9957, 0.5979], ["Ga", 0.1671, 0.3338, 0.5946], ["Ga", 0.332, 0.6649, 0.5921], ["Ga", 0.3372, 0.1641, 0.5962], ["Ga", 0.5006, 0.5009, 0.5927], ["Ga", 0.6686, 0.8429, 0.5931], ["Ga", 0.4973, 0.0053, 0.5924], ["Ga", 0.6764, 0.3333, 0.5934], ["Ga", 0.8292, 0.6614, 0.5933], ["Ga", 0.8376, 0.1664, 0.5916], ["N", 0.1665, 0.6665, 0.5786], ["N", 0.3272, 0.9988, 0.58], ["N", 0.1676, 0.1635, 0.5829], ["N", 0.3336, 0.4981, 0.5794], ["N", 0.4994, 0.8375, 0.5808], ["N", 0.5041, 0.3322, 0.5822], ["N", 0.6633, 0.6713, 0.5805], ["N", 0.8397, 0.9983, 0.5796], ["N", 0.6702, 0.1651, 0.5788], ["N", 0.8361, 0.4991, 0.5791], ["N", 0.9982, 0.8304, 0.5819], ["N", 0.004, 0.3363, 0.5806], ["Ga", 0.1661, 0.6669, 0.5384], ["Ga", 0.3316, 0.9998, 0.539], ["Ga", 0.1662, 0.1654, 0.5405], ["Ga", 0.3328, 0.4995, 0.5387], ["Ga", 0.5, 0.8342, 0.5391], ["Ga", 0.5002, 0.3324, 0.5396], ["Ga", 0.6664, 0.6678, 0.539], ["Ga", 0.835, 0.9993, 0.5389], ["Ga", 0.6672, 0.1666, 0.5383], ["Ga", 0.8342, 0.5, 0.5386], ["Ga", 0.0002, 0.8337, 0.5401], ["Ga", 0.0013, 0.3348, 0.5391], ["N", 0.0, 0.5, 0.5254], ["N", 0.1667, 0.8333, 0.5254], ["N", 0.0, 0.0, 0.5254], ["N", 0.1667, 0.3333, 0.5254], ["N", 0.3333, 0.6667, 0.5254], ["N", 0.3333, 0.1667, 0.5254], ["N", 0.5, 0.5, 0.5254], ["N", 0.6667, 0.8333, 0.5254], ["N", 0.5, 0.0, 0.5254], ["N", 0.6667, 0.3333, 0.5254], ["N", 0.8333, 0.6667, 0.5254], ["N", 0.8333, 0.1667, 0.5254], ["Ga", 0.0, 0.5, 0.484], ["Ga", 0.1667, 0.8333, 0.484], ["Ga", 0.0, 0.0, 0.484], ["Ga", 0.1667, 0.3333, 0.484], ["Ga", 0.3333, 0.6667, 0.484], ["Ga", 0.3333, 0.1667, 0.484], ["Ga", 0.5, 0.5, 0.484], ["Ga", 0.6667, 0.8333, 0.484], ["Ga", 0.5, 0.0, 0.484], ["Ga", 0.6667, 0.3333, 0.484], ["Ga", 0.8333, 0.6667, 0.484], ["Ga", 0.8333, 0.1667, 0.484], ["N", 0.1667, 0.6667, 0.4704], ["N", 0.3333, 1.0, 0.4704], ["N", 0.1667, 0.1667, 0.4704], ["N", 0.3333, 0.5, 0.4704], ["N", 0.5, 0.8333, 0.4704], ["N", 0.5, 0.3333, 0.4704], ["N", 0.6667, 0.6667, 0.4704], ["N", 0.8333, 1.0, 0.4704], ["N", 0.6667, 0.1667, 0.4704], ["N", 0.8333, 0.5, 0.4704], ["N", 0.0, 0.8333, 0.4704], ["N", 1.0, 0.3333, 0.4704], ["Ga", 0.1667, 0.6667, 0.429], ["Ga", 0.3333, 1.0, 0.429], ["Ga", 0.1667, 0.1667, 0.429], ["Ga", 0.3333, 0.5, 0.429], ["Ga", 0.5, 0.8333, 0.429], ["Ga", 0.5, 0.3333, 0.429], ["Ga", 0.6667, 0.6667, 0.429], ["Ga", 0.8333, 1.0, 0.429], ["Ga", 0.6667, 0.1667, 0.429], ["Ga", 0.8333, 0.5, 0.429], ["Ga", 0.0, 0.8333, 0.429], ["Ga", 1.0, 0.3333, 0.429], ["N", 0.0, 0.5, 0.4155], ["N", 0.1667, 0.8333, 0.4155], ["N", 0.0, 0.0, 0.4155], ["N", 0.1667, 0.3333, 0.4155], ["N", 0.3333, 0.6667, 0.4155], ["N", 0.3333, 0.1667, 0.4155], ["N", 0.5, 0.5, 0.4155], ["N", 0.6667, 0.8333, 0.4155], ["N", 0.5, 0.0, 0.4155], ["N", 0.6667, 0.3333, 0.4155], ["N", 0.8333, 0.6667, 0.4155], ["N", 0.8333, 0.1667, 0.4155], ["Ga", 0.0, 0.5, 0.374], ["Ga", 0.1667, 0.8333, 0.374], ["Ga", 0.0, 0.0, 0.374], ["Ga", 0.1667, 0.3333, 0.374], ["Ga", 0.3333, 0.6667, 0.374], ["Ga", 0.3333, 0.1667, 0.374], ["Ga", 0.5, 0.5, 0.374], ["Ga", 0.6667, 0.8333, 0.374], ["Ga", 0.5, 0.0, 0.374], ["Ga", 0.6667, 0.3333, 0.374], ["Ga", 0.8333, 0.6667, 0.374], ["Ga", 0.8333, 0.1667, 0.374], ["N", 0.1667, 0.6667, 0.3605], ["N", 0.3333, 1.0, 0.3605], ["N", 0.1667, 0.1667, 0.3605], ["N", 0.3333, 0.5, 0.3605], ["N", 0.5, 0.8333, 0.3605], ["N", 0.5, 0.3333, 0.3605], ["N", 0.6667, 0.6667, 0.3605], ["N", 0.8333, 1.0, 0.3605], ["N", 0.6667, 0.1667, 0.3605], ["N", 0.8333, 0.5, 0.3605], ["N", 0.0, 0.8333, 0.3605], ["N", 1.0, 0.3333, 0.3605], ["H", 0.3333, 1.0, 0.3389], ["H", 0.1667, 0.1667, 0.3389], ["H", 0.3333, 0.5, 0.3389], ["H", 0.5, 0.8333, 0.3389], ["H", 0.6667, 0.6667, 0.3389], ["H", 0.6667, 0.1667, 0.3389], ["H", 0.8333, 0.5, 0.3389], ["H", 0.0, 0.8333, 0.3389], ["H", 1.0, 0.3333, 0.3389], ["Ga", 0.9959, 0.4972, 0.998], ["Ga", 0.1891, 0.8416, 0.9998], ["Ga", 0.0005, 0.0042, 0.9985], ["Ga", 0.1605, 0.3354, 0.9985], ["Ga", 0.3313, 0.6645, 0.999], ["Ga", 0.3386, 0.173, 0.0012], ["Ga", 0.4994, 0.4982, 0.0006], ["Ga", 0.6666, 0.8292, 0.0011], ["Ga", 0.5016, 0.9996, 0.9974], ["Ga", 0.6661, 0.3341, 0.0026], ["Ga", 0.8368, 0.6685, 0.0044], ["Ga", 0.8122, 0.1534, 0.9999], ["N", 0.1673, 0.6659, 0.0128], ["N", 0.3395, 0.0086, 0.015], ["N", 0.1666, 0.171, 0.0123], ["N", 0.3318, 0.501, 0.0131], ["N", 0.4971, 0.8302, 0.0127], ["N", 0.5037, 0.3381, 0.0157], ["N", 0.6688, 0.6645, 0.0142], ["N", 0.8329, 0.9979, 0.0139], ["N", 0.6584, 0.1658, 0.0155], ["N", 0.8379, 0.5047, 0.0143], ["N", 0.0097, 0.837, 0.0105], ["N", 0.9865, 0.3253, 0.0121], ["Ga", 0.1669, 0.6662, 0.0544], ["Ga", 0.3354, 0.0021, 0.0553], ["Ga", 0.1671, 0.1682, 0.0541], ["Ga", 0.3326, 0.5004, 0.0545], ["Ga", 0.4987, 0.8333, 0.0543], ["Ga", 0.5005, 0.3337, 0.0557], ["Ga", 0.6657, 0.6661, 0.0556], ["Ga", 0.8336, 0.0005, 0.0548], ["Ga", 0.665, 0.1658, 0.0556], ["Ga", 0.8344, 0.4996, 0.0555], ["Ga", 0.0032, 0.8356, 0.0546], ["Ga", 0.9976, 0.3317, 0.0539], ["N", 0.0, 0.5, 0.0685], ["N", 0.1667, 0.8333, 0.0685], ["N", 0.0, 0.0, 0.0685], ["N", 0.1667, 0.3333, 0.0685], ["N", 0.3333, 0.6667, 0.0685], ["N", 0.3333, 0.1667, 0.0685], ["N", 0.5, 0.5, 0.0685], ["N", 0.6667, 0.8333, 0.0685], ["N", 0.5, 0.0, 0.0685], ["N", 0.6667, 0.3333, 0.0685], ["N", 0.8333, 0.6667, 0.0685], ["N", 0.8333, 0.1667, 0.0685], ["Ga", 0.0, 0.5, 0.11], ["Ga", 0.1667, 0.8333, 0.11], ["Ga", 0.0, 0.0, 0.11], ["Ga", 0.1667, 0.3333, 0.11], ["Ga", 0.3333, 0.6667, 0.11], ["Ga", 0.3333, 0.1667, 0.11], ["Ga", 0.5, 0.5, 0.11], ["Ga", 0.6667, 0.8333, 0.11], ["Ga", 0.5, 0.0, 0.11], ["Ga", 0.6667, 0.3333, 0.11], ["Ga", 0.8333, 0.6667, 0.11], ["Ga", 0.8333, 0.1667, 0.11], ["N", 0.1667, 0.6667, 0.1235], ["N", 0.3333, 1.0, 0.1235], ["N", 0.1667, 0.1667, 0.1235], ["N", 0.3333, 0.5, 0.1235], ["N", 0.5, 0.8333, 0.1235], ["N", 0.5, 0.3333, 0.1235], ["N", 0.6667, 0.6667, 0.1235], ["N", 0.8333, 1.0, 0.1235], ["N", 0.6667, 0.1667, 0.1235], ["N", 0.8333, 0.5, 0.1235], ["N", 0.0, 0.8333, 0.1235], ["N", 1.0, 0.3333, 0.1235], ["Ga", 0.1667, 0.6667, 0.1649], ["Ga", 0.3333, 1.0, 0.1649], ["Ga", 0.1667, 0.1667, 0.1649], ["Ga", 0.3333, 0.5, 0.1649], ["Ga", 0.5, 0.8333, 0.1649], ["Ga", 0.5, 0.3333, 0.1649], ["Ga", 0.6667, 0.6667, 0.1649], ["Ga", 0.8333, 1.0, 0.1649], ["Ga", 0.6667, 0.1667, 0.1649], ["Ga", 0.8333, 0.5, 0.1649], ["Ga", 0.0, 0.8333, 0.1649], ["Ga", 1.0, 0.3333, 0.1649], ["N", 0.0, 0.5, 0.1785], ["N", 0.1667, 0.8333, 0.1785], ["N", 0.0, 0.0, 0.1785], ["N", 0.1667, 0.3333, 0.1785], ["N", 0.3333, 0.6667, 0.1785], ["N", 0.3333, 0.1667, 0.1785], ["N", 0.5, 0.5, 0.1785], ["N", 0.6667, 0.8333, 0.1785], ["N", 0.5, 0.0, 0.1785], ["N", 0.6667, 0.3333, 0.1785], ["N", 0.8333, 0.6667, 0.1785], ["N", 0.8333, 0.1667, 0.1785], ["Ga", 0.0, 0.5, 0.2199], ["Ga", 0.1667, 0.8333, 0.2199], ["Ga", 0.0, 0.0, 0.2199], ["Ga", 0.1667, 0.3333, 0.2199], ["Ga", 0.3333, 0.6667, 0.2199], ["Ga", 0.3333, 0.1667, 0.2199], ["Ga", 0.5, 0.5, 0.2199], ["Ga", 0.6667, 0.8333, 0.2199], ["Ga", 0.5, 0.0, 0.2199], ["Ga", 0.6667, 0.3333, 0.2199], ["Ga", 0.8333, 0.6667, 0.2199], ["Ga", 0.8333, 0.1667, 0.2199], ["N", 0.1667, 0.6667, 0.2335], ["N", 0.3333, 1.0, 0.2335], ["N", 0.1667, 0.1667, 0.2335], ["N", 0.3333, 0.5, 0.2335], ["N", 0.5, 0.8333, 0.2335], ["N", 0.5, 0.3333, 0.2335], ["N", 0.6667, 0.6667, 0.2335], ["N", 0.8333, 1.0, 0.2335], ["N", 0.6667, 0.1667, 0.2335], ["N", 0.8333, 0.5, 0.2335], ["N", 0.0, 0.8333, 0.2335], ["N", 1.0, 0.3333, 0.2335], ["H", 0.3333, 1.0, 0.2551], ["H", 0.1667, 0.1667, 0.2551], ["H", 0.3333, 0.5, 0.2551], ["H", 0.5, 0.8333, 0.2551], ["H", 0.6667, 0.6667, 0.2551], ["H", 0.6667, 0.1667, 0.2551], ["H", 0.8333, 0.5, 0.2551], ["H", 0.0, 0.8333, 0.2551], ["H", 1.0, 0.3333, 0.2551], ["O", 0.6819, 0.3098, 0.8669], ["O", 0.2023, 0.4715, 0.7766], ["O", 0.7058, 0.328, 0.7595], ["O", 0.8155, 0.7669, 0.6716], ["O", 0.4765, 0.2809, 0.735], ["O", 0.8512, 0.0119, 0.6754], ["Si", 0.2592, 0.6725, 0.7062], ["O", 0.5794, 0.1152, 0.7253], ["O", 0.5678, 0.0832, 0.8331], ["O", 0.565, 0.3505, 0.925], ["Si", 0.2234, 0.7227, 0.8041], ["O", 0.7523, 0.7163, 0.8463], ["O", 0.1848, 0.6494, 0.6762], ["O", 0.7616, 0.5979, 0.6284], ["O", 0.0052, 0.8282, 0.825], ["O", 0.0227, 0.5229, 0.96], ["O", 0.5979, 0.6082, 0.7005], ["Zn", 0.1024, 0.418, 0.8737], ["O", 0.6761, 0.0489, 0.9695], ["Si", 0.9655, 0.165, 0.751], ["O", 0.2212, 0.0722, 0.8153], ["O", 0.7827, 0.5868, 0.94], ["O", 0.4735, 0.4994, 0.633], ["O", 0.6742, 0.865, 0.6338], ["Si", 0.8132, 0.4395, 0.8823], ["O", 0.3307, 0.6745, 0.8154], ["O", 0.5916, 0.7179, 0.7503], ["Si", 0.2977, 0.9713, 0.8933], ["O", 0.839, 0.1881, 0.7395], ["Si", 0.9294, 0.2322, 0.814], ["O", 0.1827, 0.8108, 0.6327], ["Si", 0.3676, 0.2187, 0.816], ["O", 0.5756, 0.8745, 0.8069], ["O", 0.5256, 0.6206, 0.8032], ["Si", 0.2211, 0.8601, 0.7473], ["O", 0.5165, 0.4861, 0.8646], ["O", 0.7964, 0.534, 0.6897], ["O", 0.3118, 0.32, 0.9249], ["O", 0.6509, 0.0915, 0.7793], ["O", 0.0507, 0.1146, 0.9088], ["Si", 0.9392, 0.9333, 0.6684], ["O", 0.339, 0.89, 0.9687], ["O", 0.3432, 0.0939, 0.6967], ["O", 0.3399, 0.2104, 0.6378], ["O", 0.2904, 0.6519, 0.952], ["O", 0.5336, 0.7312, 0.8544], ["Si", 0.7646, 0.6528, 0.6984], ["O", 0.9407, 0.4701, 0.86], ["Si", 0.1679, 0.9264, 0.8325], ["Si", 0.5705, 0.3474, 0.7632], ["Si", 0.6142, 0.1799, 0.648], ["O", 0.381, 0.1961, 0.9642], ["O", 0.8599, 0.1411, 0.6285], ["Si", 0.4963, 0.6294, 0.7228], ["O", 0.1556, 0.3795, 0.9618], ["O", 0.3362, 0.345, 0.8229], ["Si", 0.6483, 0.0388, 0.811], ["O", 0.2531, 0.8056, 0.7184], ["Si", 0.9382, 0.9876, 0.9285], ["O", 0.8257, 0.5557, 0.8199], ["Si", 0.1764, 0.6673, 0.6428], ["Si", 0.6331, 0.6523, 0.7769], ["Si", 0.4932, 0.7258, 0.8214], ["Si", 0.3965, 0.2135, 0.6725], ["Zn", 0.2197, 0.4418, 0.8141], ["O", 0.6207, 0.5087, 0.7662], ["O", 0.9194, 0.8386, 0.917], ["Si", 0.3336, 0.3633, 0.6457], ["O", 0.7216, 0.3425, 0.9664], ["Si", 0.137, 0.4937, 0.9441], ["O", 0.2546, 0.2508, 0.8737], ["Si", 0.6166, 0.655, 0.8667], ["Si", 0.5439, 0.1667, 0.8582], ["Si", 0.2175, 0.1876, 0.9053], ["Zn", 0.6528, 0.6738, 0.6451], ["Si", 0.9775, 0.9023, 0.7284], ["O", 0.1108, 0.2769, 0.7364], ["O", 0.4949, 0.4776, 0.963], ["O", 0.7322, 0.3175, 0.6307], ["O", 0.3448, 0.0193, 0.751], ["Zn", 0.8383, 0.507, 0.6521], ["O", 0.49, 0.0801, 0.6268], ["O", 0.4713, 0.2594, 0.7897], ["O", 0.2729, 0.8385, 0.913], ["O", 0.2622, 0.0714, 0.9117], ["O", 0.5576, 0.2549, 0.6697], ["O", 0.2199, 0.756, 0.7713], ["Si", 0.6624, 0.931, 0.946], ["O", 0.0821, 0.8722, 0.747], ["O", 0.2855, 0.4938, 0.8565], ["O", 0.1692, 0.534, 0.7248], ["O", 0.8685, 0.3409, 0.8093], ["O", 0.2623, 0.8639, 0.8207], ["O", 0.6602, 0.804, 0.9631], ["O", 0.9924, 0.013, 0.9605], ["O", 0.1924, 0.9307, 0.8663], ["O", 0.5132, 0.8799, 0.9305], ["O", 0.4609, 0.0577, 0.8835], ["O", 0.3027, 0.6513, 0.6298], ["Si", 0.3517, 0.8144, 0.9397], ["O", 0.0524, 0.3063, 0.8367], ["Si", 0.7229, 0.4151, 0.9375], ["O", 0.0774, 0.5956, 0.8146], ["Si", 0.9237, 0.488, 0.8251], ["O", 0.3718, 0.4828, 0.7347], ["O", 0.359, 0.3374, 0.6788], ["O", 0.8156, 0.3881, 0.914], ["O", 0.1919, 0.3423, 0.6335], ["O", 0.0179, 0.5392, 0.6326], ["Si", 0.3519, 0.3945, 0.8569], ["Si", 0.436, 0.1237, 0.7258], ["Si", 0.7593, 0.0236, 0.6502], ["O", 0.6648, 0.6885, 0.8995], ["O", 0.8399, 0.7483, 0.7259], ["O", 0.0029, 0.9669, 0.637], ["O", 0.9407, 0.0105, 0.7439], ["O", 0.7989, 0.089, 0.8253], ["O", 0.8249, 0.5915, 0.8862], ["O", 0.0363, 0.9569, 0.6962], ["Si", 0.4371, 0.3355, 0.9451], ["O", 0.4226, 0.706, 0.7063], ["O", 0.1184, 0.4718, 0.9111], ["Si", 0.6976, 0.1812, 0.7504], ["O", 0.443, 0.2163, 0.8448], ["Si", 0.2132, 0.4409, 0.7445], ["O", 0.7883, 0.7433, 0.7908], ["Si", 0.7986, 0.679, 0.9116], ["Si", 0.8437, 0.7124, 0.8204], ["O", 0.7942, 0.9936, 0.9246], ["O", 0.9765, 0.1906, 0.7849], ["O", 0.6615, 0.0802, 0.6639]]}, "definitions": "The barrier for holes is the channel's valence edge less the insulator's, and that for electrons is the insulator's conduction edge less the channel's. By our own rule, the glass's valence edge passes over one filled level for every 20 anions, which in oxides usually puts it 0.2 to 0.7 eV under the highest, and with nitrogen can put it further. Its conduction edge passes over up to as many empty levels that are spread over fewer than ten atoms.", "run_times": ["r²SCAN and HSE06 on the channel's crystal (4 atoms): 11 s on 16 vCPUs (Intel Xeon).", "melt, quench and vibrations of the glass with PET-MAD, 6 runs (116 atoms): 1,247 to 2,965 s each on 4 vCPUs (AMD EPYC, Intel Xeon).", "r²SCAN relaxation of the glass in the DFT code, 6 runs (116 atoms): 167 to 259 s each on 16 vCPUs (AMD EPYC, Intel Xeon).", "levels of the glass in the DFT code, once with HSE06 and twice with dielectric-dependent PBE0, 6 runs (116 atoms): 216 to 389 s each on 16 vCPUs (AMD EPYC, Intel Xeon).", "melt and quench of the insulator on the channel with PET-MAD, 10 runs (299 atoms): 785 to 2,115 s each on 16 vCPUs (AMD EPYC, Intel Xeon).", "r²SCAN relaxation of the stack in the DFT code, 10 runs (389 atoms): 312 to 669 s each on 16 vCPUs (AMD EPYC, Intel Xeon)."]}